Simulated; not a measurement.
{"formula": "Sr3Zr2O7", "space_group": "I4/mmm", "property": "elastic stiffness", "method": {"name": "r²SCAN, from the stresses under strains of about 1% with the atoms relaxed, at 0 K", "program": "dft", "known_error": "In our tests of r²SCAN on semiconductors and insulators without moments, the bulk modulus was typically 6% from the measured one (167 crystals), and the shear modulus 4%, mostly too high (57)."}, "notes": ["The constants are the independent ones, in Voigt's notation, with x along a and y in the plane of a and b.", "The first three moduli are a polycrystal's, as Hill's means of Reuss's and Voigt's bounds, and they give the sound speeds and the Debye temperature. The hydrostatic bulk modulus is a single crystal's, in the limit of zero pressure. The minimum conductivity is Cahill's estimate of what vibrations alone would carry in the same solid fully disordered, at high temperature, and isn't the crystal's.", "An elastically stable crystal can still have unstable vibrations.", "The remaining notes are on the crystal's structure and ground state.", "The gap in r²SCAN is typically 20 to 30% too narrow, by our tests."], "values": {"bulk_modulus_GPa": 140, "shear_modulus_GPa": 80.1, "young_modulus_GPa": 202, "poisson_ratio": 0.26, "elastically_stable": true, "elastic_constants_GPa": {"C11": 290, "C12": 59.7, "C13": 76.3, "C33": 260, "C44": 67.2, "C66": 67.0}, "density_g_per_cm3": 5.16, "hydrostatic_bulk_modulus_GPa": 140, "bulk_modulus_bounds_GPa": [140, 140], "shear_modulus_bounds_GPa": [78.1, 82.1], "universal_anisotropy_index": 0.26, "bulk_over_shear_modulus": 1.75, "young_moduli_along_x_y_z_GPa": [262, 262, 227], "linear_compressibilities_along_x_y_z_per_TPa": [2.32, 2.32, 2.48], "longitudinal_sound_speed_km_per_s": 6.92, "transverse_sound_speed_km_per_s": 3.94, "mean_sound_speed_km_per_s": 4.38, "debye_temperature_K": 529, "minimum_lattice_thermal_conductivity_W_per_m_K": 1.4}, "structure": {"cell": {"a": 4.138, "c": 20.958}, "sites": [["Sr", "2a", 0, 0, 0], ["Sr", "4e", 0, 0, 0.1863], ["Zr", "4e", 0, 0, 0.3999], ["O", "2b", 0, 0, 0.5], ["O", "4e", 0, 0, 0.3007], ["O", "8g", 0, 0.5, 0.0982]], "relaxed_in": "r²SCAN", "starting_structure": "a calculated one from the Materials Project"}, "ground_state": {"method": "r²SCAN", "program": "dft", "energy_above_hull_meV_per_atom": 37, "magnetic_order": "none"}, "notes_on_the_results": {"notes": ["The remaining notes are on the crystal's structure and ground state.", "Another structure of this formula, one built by analogy in space group Ccce, lies 21 meV per atom below the crystal."]}, "run_times": {"this_property": ["r²SCAN relaxation in a fixed cell for the elastic constants, 2 runs (12 atoms, 100 k-points): 11 s (6 steps) and 11 s (7 steps) on 16 vCPUs (AMD EPYC).", "r²SCAN relaxation in a fixed cell for the elastic constants, 3 runs (12 atoms, 100 k-points): from 13 s (3 steps) to 19 s (4 steps) on 4 vCPUs (AMD EPYC), summing to 50 s.", "Together these used 9.2 vCPU-minutes."]}}